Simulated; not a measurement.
{"film": "amorphous In–W oxide (In:W = 14:1)", "defect": "one added H", "series": "Added H atoms in amorphous In–W oxide (In:W = 14:1), from site to site", "method": "Plane-wave PAW DFT in our DFT code, at the one k-point (¼, ¼, ¼) and at the film's own fixed lattice. r²SCAN found the structures, with the middle of a smooth cutoff at 330 eV in the searches and then at 540 eV. HSE06, DD-PBE0 and HISS are single points at those structures, at 510 eV. DD-PBE0 has 1/ε∞ = 0.24 of exact exchange, by the film's calculated ε∞, and HISS is a double range-separated hybrid. An even number of electrons was relaxed without spin, and then tested for a lower magnetic state in r²SCAN, but in the hybrids' single points only at saddles with a narrow gap, and where W has about a fifth or more of r²SCAN's highest filled level. \"HSE06, relaxed\" is no single point, but has each structure converged again in HSE06. At each charge DFT relaxed starting structures about the site, and for a full shell that stayed there a learned potential proposed more. The lowest form at the site was taken, which needn't be the lowest in the cell. Where hops were searched, it then settled, step by step, into any lower minimum that it reaches with its electrons kept, either over less than 0.2 eV or, if that minimum is no hop away, by a way no higher than its lowest hop. Values are for the settled form unless they say otherwise. No search was made for single electrons on one or two W ions, which r²SCAN may not hold. H was searched throughout one sphere, of radius 3.5 Å about an O, so its forms lie at different places. At +1 it's a hydroxyl. At −1 it was searched as H⁻ on metal, and separately as a hydroxyl beside two electrons that metals trap within 4.2 Å of the H, and a level takes the lower of those in each method unless it says otherwise. That second search mostly began by drawing two metals together as the O between them made way, or by making room for a lone pair on any Sn, Sb or Ge. It had no learned potential, hops or settling, so how fast its form arises is unknown, and charge 0 wasn't started from it. A formation energy has the Fermi level at the conduction edge, counts O from ½O₂ and H from ½H₂ at rest, and has Kumagai and Oba's correction for a charge's images. A level (q/q′) is the Fermi level at which those charges tie. Levels are counted from the same method's conduction edge in the perfect cell, with its atoms at rest, so a negative one is in the gap and a positive one in the band. That edge is at Γ, from a 2×2×2 mesh. Electrons that spread over more than a quarter of the atoms are the band's, and give no value. Atoms' shares and charges, lengths and harmonic wavenumbers are r²SCAN's. A free energy adds the ideal gas and three modes for each atom that comes or goes, and no other change in the film's vibrations or edges. To see whether the glass itself had relaxed, each full shell's form was undone, with any missing O put back in the best of up to 25 holes. A form one hop away wasn't, and may include such a gain. It's the end of one of the lowest few hops, and others may end lower. A metal counts as bonded to O and to H within 2.65 and 2.45 Å for In and 2.55 and 2.25 Å for W. A bond to O is broken or made if it passes that by 0.15 Å on both sides. Coordinates are in Å from the O, the vacant site, the H or the middle of two H.", "film's_making": "The film is modelled by 6 cubic and periodic cells of 156 atoms, with no surface and no hydrogen of their own. They're fully oxidised (In at +3, W at +6), so no cation dopes them, and they have no carriers. A learned potential cooled each from a melt, at 30 K/ps from 1,900 to 700 K, at no pressure. Its cations began mixed at random, and cells so small can't show whether they would separate. 1 more of this film's cells was dropped for beginning to crystallise. r²SCAN relaxed the cells to zero pressure, though a cube keeps a shear stress, mostly of 1 to 2 GPa, and aged them: it put a vacancy (neutral, and +2) or a proton at each O, or a hydride beside each metal atom, relaxed, undid that and relaxed again, and kept forms that were over 0.04 eV lower with no O–O or metal–metal bond. A wider search can still find lower ones. A sputtered or ALD film isn't made so, and its structure may differ.", "known_errors": "A random sample of defects was repeated, across some tens of amorphous oxides of In or Sn with various other cations. At the same structures, 34 r²SCAN levels differed in VASP by 0.03 eV, and 70 formation energies by 0.05 (root mean squares; 2 and 4% of the gap). From each method's conduction edge, 136 levels lay on average 0.53 eV higher in r²SCAN than in the RPA with G₀W₀'s edge, and 0.38 higher in HSE06 (20 and 14% of G₀W₀'s gap). DD-PBE0's and HISS's differed from the RPA's by 2 and 4% of it (root mean squares), though their gaps are 19 and 23% wider. None of those was a one-electron level, or that of a hydroxyl's own search. At 16 sites in ten oxides with other cations than In, Ga and Zn, about 50% more starts were added to r²SCAN's search for a hydroxyl at −1. Fourteen kept their energy within 0.05 eV. One came out 0.09 eV higher, and one 0.74 lower, which lowers its level by about a third of r²SCAN's gap. The following tests are of the same methods in amorphous In–Ga–Zn oxides. At 34 sites r²SCAN's search was repeated with twice the effort and another seed. Of their 60 forms, 49 kept their energy within 0.05 eV. Seven came out lower, by up to 0.4 eV (about 30% of r²SCAN's gap), and four higher, by up to 0.75. Forms in five compositions were relaxed again in cells eight times as large, in r²SCAN at the lower cutoff and with no new search. Some bare vacancies then gave their electrons to the band, and fell by 0.4 to 1.5 eV (30% of r²SCAN's gap or more), so the small cell can hold forms that a film wouldn't. They were all three neutral ones whose filled level lay within 0.3 eV of the conduction edge, three of 13 from there to 0.7, and seven of nine at +1 within 0.6, but none of 13 deeper forms. With electrons kept at the defect, 39 levels moved by 0.05 eV (root mean square; 4% of that gap), and 81 formation energies by 0.06, but 20 others, in which more than five atoms move over 0.5 Å, by 0.18 (15%). Those tests were made before the hydroxyl was searched at −1. With about twice the starts its energy stayed within 0.05 eV at 17 of 24 sites, fell at six, by up to 0.3 eV (about 25% of r²SCAN's gap), and rose at one, by 0.4. A site then also starts from the whole cell's other minima, which lowered about one in eight, by a median of 0.3 eV and up to 1.2. Others may be missed by as much. In cells eight times as large, 20 forms with two electrons trapped beside one H were relaxed again too. Five of the nine whose filled level lay over r²SCAN's conduction edge or within 0.3 eV of it gave them to the band, but none of 11 deeper ones. With their electrons kept, their levels moved by 0.05 eV (root mean square; 3% of r²SCAN's gap). With the hydroxyl, 13 r²SCAN levels differed in VASP by 0.02 eV (2% of the gap), and 11 lay on average 0.57 eV over the RPA's, HSE06's 0.36 over, DD-PBE0's 0.04 under and HISS's 0.06 over (19, 12, 1 and 2% of G₀W₀'s gap). The correction for images puts its whole charge at the H, which by a model of two point charges lowers its level by about 0.02 eV.", "lab_check": "Nothing that this method gives for defects in this film has been checked against measurements. Against six measured amorphous oxides with Sn or Mg, HSE06's gaps were on average 31% too narrow, and HISS's and DD-PBE0's 12 and 15% off (root mean squares). What follows is of the same method in oxides of In, Ga and Zn alone. We found no measured thermodynamic level or formation energy of this defect in an amorphous film, so those and their trends with composition are unchecked. r²SCAN and HSE06 make H a shallow donor in crystalline ZnO, In₂O₃ and β-Ga₂O₃, as H or muonium is observed to be, while DD-PBE0 and HISS put its (+1/−1) level 0.3 eV under β-Ga₂O₃'s conduction edge. In dense amorphous InGaZnO₄ each method makes the lowest H⁺ stabler than the lowest H⁻ up to the conduction edge, in all eight cells, and in HSE06 no neutral atom was stable at any of 58 sites, as measured carriers and muons imply. A hydroxyl beside two trapped electrons, which was searched after that check, is stabler than the cell's lowest H⁺ at the edge in one of them in DD-PBE0 and HISS, and in none in r²SCAN or HSE06. With no bar set, H⁻'s filled level there (at the 50 or so sites where it stood out from the valence band) was on average 27% shallower in HSE06 than a measured state that grows with H but may be OH's, and 3 to 6% deeper in HISS and DD-PBE0. Five of hydrogen's harmonic wavenumbers in crystalline ZnO and In₂O₃ were 5.3% from measured ones in r²SCAN (root mean square, with the stretches' anharmonicity taken out), which just misses our bar of 5%. HSE06's gap of amorphous InGaZnO₄ is 21% under measured ones, and DD-PBE0's and HISS's are 8 to 9% over.", "cell": {"atoms": "In56 W4 O96", "side_Å": 12.72, "film's_density_g/cm³": 7.04}, "site": "cell 2, site 130, an O that was chosen at random, apart from its cell's others", "cell's_gap_eV": {"r²SCAN": 1.27, "HSE06": 2.22, "DD-PBE0": 2.82, "HISS": 3.14, "HSE06, relaxed": 2.28}, "calculated_static_permittivity_in_the_correction": 18.3, "charges": [{"charge": "+1", "starting_structures": "56, of which 10 went to another place or bonding", "hydrogen_is": "a hydroxyl", "hydrogen": [{"nearest_O_Å": 0.997, "next_O_Å": 1.62, "between_those_O_Å": 2.61, "nearest_O's_metals": "In at 2.23 Å (6 O), In at 2.23 Å (7 O), In at 2.37 Å (6 O)", "Bader_charge_e": 0.61}], "from_the_chosen_site_Å": 1.85, "film's_change": {"furthest_move": "In by 0.96 Å", "move_over_0.5_Å": "1 In and 3 O", "bonds_broken": "5 In–O", "bonds_made": "3 In–O"}, "atoms_within_3.5_Å_xyz": "H 0.00 0.00 0.00; O 0.84 0.07 -0.53; O -1.38 0.03 0.84; O 0.81 -0.91 2.04; In -0.72 1.93 1.22; In 1.62 -1.95 0.05; O -1.27 2.11 -0.86; O -1.20 -0.11 -2.51; In 0.60 1.17 -2.45; In -2.63 0.42 -0.86; O 1.32 2.26 1.51; In 2.75 1.27 0.21; O 3.23 -0.76 0.71; O 0.26 -3.40 0.56; O 1.68 -2.25 -2.06", "H's_wavenumbers_cm⁻¹": [3036, 1213, 995], "formation_energy_eV": {"r²SCAN": -1.15, "HSE06": -1.13, "DD-PBE0": -0.84, "HISS": -0.84, "HSE06, relaxed": -1.06}, "of_which_the_images'_correction_in_r²SCAN_eV": 0.05, "to_add_for_a_free_energy_eV": {"for its H, against 0.05 bar of H₂": {"100 °C": 0.44}}}, {"charge": "0", "searched_without": "any start from the hydroxyl beside trapped electrons, which with one electron may be a form too, and the lowest", "starting_structures": "2, of which 1 trapped their charge elsewhere in the film and 1 gave electrons to the conduction band", "no_form": "r²SCAN found none here, and the hybrids weren't tried."}, {"charge": "−1", "searched_as": "H⁻ on metal", "starting_structures": "45, of which 9 went to another place or bonding and 12 gave electrons to the conduction band", "hydrogen_is": "H on metal", "hydrogen": [{"nearest_O_Å": 2.378, "its_metals": "In at 1.83 Å (5 O), In at 1.83 Å (5 O), In at 2.38 Å (6 O)", "Bader_charge_e": -0.44}], "from_the_chosen_site_Å": 0.83, "film's_change": {"furthest_move": "O by 1.85 Å", "move_over_0.5_Å": "2 O", "bonds_broken": "4 In–O", "bonds_made": "3 In–O"}, "atoms_within_3.5_Å_xyz": "H 0.00 0.00 0.00; In 1.33 1.24 -0.10; In -1.56 -0.45 0.85; O -0.07 -2.15 1.01; In -0.92 0.27 -2.18; O -0.02 2.06 -1.50; O 2.33 -0.73 0.74; O 0.89 -1.33 -2.02; O -1.64 -1.55 -1.29; O -2.31 1.18 -0.32; O 0.86 1.75 2.00; W 1.57 -2.07 1.82; O 2.54 0.67 -1.78; In -0.06 -3.00 -1.15; O -1.70 0.35 2.75", "H's_wavenumbers_cm⁻¹": [1800, 884, 769], "highest_filled_Kohn–Sham_level_with_over_8%_on_H,_where_near_or_over_the_valence_edge_eV": {"HSE06": -1.95, "DD-PBE0": -2.55, "HISS": -2.77, "HSE06, relaxed": -2.07}, "formation_energy_eV": {"r²SCAN": 1.56, "HSE06": 1.33, "DD-PBE0": 1.06, "HISS": 0.82, "HSE06, relaxed": 1.27}, "of_which_the_images'_correction_in_r²SCAN_eV": 0.08, "to_add_for_a_free_energy_eV": {"for its H, against 0.05 bar of H₂": {"100 °C": 0.33}}}, {"charge": "−1", "searched_as": "a hydroxyl beside two trapped electrons", "starting_structures": "93, of which 64 gave electrons to the conduction band, 10 went to another place or bonding and 3 trapped their charge elsewhere in the film", "hydrogen_is": "a hydroxyl", "hydrogen": [{"nearest_O_Å": 1.013, "next_O_Å": 1.6, "between_those_O_Å": 2.58, "nearest_O's_metals": "In at 2.18 Å (5 O), In at 2.23 Å (6 O), In at 2.36 Å (6 O)", "Bader_charge_e": 0.6}], "trapped_electrons": {"of_the_highest_filled_level": "In with 4 O has 27% (and gains 0.63 e)"}, "from_the_chosen_site_Å": 3.48, "film's_change": {"furthest_move": "O by 0.99 Å", "move_over_0.5_Å": "1 O", "bonds_broken": "3 In–O"}, "atoms_within_3.5_Å_xyz": "H 0.00 0.00 0.00; O -0.10 0.82 0.59; O -0.26 -1.11 -1.13; In -0.17 1.94 -1.28; In -0.98 -0.17 2.38; In 0.65 -2.50 0.19; O 0.43 -1.71 2.05; In -2.35 -0.87 -1.18; O -2.61 -0.86 0.95; In 1.90 1.81 1.33; O -1.82 0.98 -2.13; O 2.01 0.16 -2.29; O 2.88 -0.31 1.10; O 1.79 2.52 -0.66; O 1.06 0.90 3.13; In 0.91 -1.59 -2.93", "H's_wavenumbers_cm⁻¹": [2783, 1260, 943], "trapped_electrons'_Kohn–Sham_level_eV": {"r²SCAN": 0.38, "HSE06": 0.16, "DD-PBE0": -0.38, "HISS": 0.04, "HSE06, relaxed": -0.32}, "formation_energy_eV": {"r²SCAN": 0.93, "HSE06": 0.78, "DD-PBE0": 0.55, "HISS": 0.71, "HSE06, relaxed": 0.65}, "of_which_the_images'_correction_in_r²SCAN_eV": 0.05, "to_add_for_a_free_energy_eV": {"for its H, against 0.05 bar of H₂": {"100 °C": 0.43}}, "relaxed_at_+1,_in_r²SCAN_at_the_lower_cutoff": {"over_the_form_given_at_+1_eV": 0.91, "film's_furthest_atom_from_its_first_place_Å": 0.96}}], "level_(+1/−1)_from_the_conduction_edge_eV": {"r²SCAN": 1.04, "HSE06": 0.95, "DD-PBE0": 0.69, "HISS": 0.77, "HSE06, relaxed": 0.85}, "that_level_with_each_form_at_−1_eV": {"searched as H⁻ on metal": {"r²SCAN": 1.35, "HSE06": 1.23, "DD-PBE0": 0.95, "HISS": 0.83, "HSE06, relaxed": 1.16}, "searched as a hydroxyl beside two trapped electrons": {"r²SCAN": 1.04, "HSE06": 0.95, "DD-PBE0": 0.69, "HISS": 0.77, "HSE06, relaxed": 0.85}}, "stable_charge_at_the_conduction_edge,_before_any_hop": {"r²SCAN": "+1", "HSE06": "+1", "DD-PBE0": "+1", "HISS": "+1", "HSE06, relaxed": "+1"}, "those_methods_agree_on_it": true, "notes": ["In the first form at −1, the film doesn't go back once the defect is undone, but in r²SCAN stays 0.73 eV over where it began.", "In the second form at −1, in r²SCAN, HSE06 and HISS, the highest filled level lies over the conduction edge or within 0.3 eV of it, so in a larger cell the band may take its electrons."], "note_on_the_runs": "A run of rough relaxations has up to four, with the time of all and the steps of the longest.", "run_times": ["rough r²SCAN relaxations of a search, in our DFT code, 58 runs (156 to 157 atoms): 83 to 3,493 s each on 4 vCPUs (AMD EPYC, Intel Xeon).", "relaxations with a learned potential, and not DFT, 2 runs (157 atoms): 5 to 8 s each on one shared H100.", "r²SCAN relaxation and single point, in our DFT code, 5 runs (156 to 157 atoms): 262 to 1,663 s each on 8 vCPUs (AMD EPYC, Intel Xeon).", "single points in HSE06, DD-PBE0, HISS, with the search for lower states, in our DFT code, 4 runs (156 to 157 atoms): 47 to 65 s each on one H100.", "HSE06 relaxation and single point, in our DFT code, 4 runs (156 to 157 atoms): 25 to 29 s each on one H100.", "r²SCAN force constants by finite differences, in our DFT code, 3 runs (157 atoms): 408 to 423 s each on 8 vCPUs (AMD EPYC, Intel Xeon).", "the molecule H₂ in each method, in our DFT code (2 atoms): 312 s on 8 vCPUs (Intel Xeon).", "single points in r²SCAN, HSE06, DD-PBE0, HISS, with the search for lower states, in our DFT code (156 atoms): 179 s on one H100.", "single points in HSE06, with the search for lower states, in our DFT code (156 atoms): 39 s on one H100."]}